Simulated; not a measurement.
{"formula": "CaY2S4", "space_group": "Pnma", "property": "surface energy and band edges", "of": {"face": "(1 0 0)", "termination": "half a plane of S, with half a plane of S at 0.80 Å, Y at 1.84 Å, Ca at 2.11 Å, Y at 2.32 Å, S at 3.26 Å, S at 3.60 Å, S at 3.75 Å, S at 4.09 Å, Y at 5.03 Å, Ca at 5.24 Å, Y at 5.52 Å and 2 S at 6.52 Å beneath it as cut"}, "method": {"name": "r²SCAN on a slab, with HSE06 for the band edges that are marked so", "program": "dft", "known_error": "In our tests on ten faces, ionisation energies were on average 0.4 eV off in HSE06 and 0.8 in r²SCAN, and up to 1.1 and 1.7 too low (MgO), and seven faces' affinities 0.3 and 0.4 eV off on average, and up to 0.9 and 1.2; the surface energy is untested."}, "notes": ["The cut isn't flat, but goes round some atoms.", "The slab is bare and stoichiometric. A learned potential (PET-OMat) chose its cut and starting positions, from which r²SCAN relaxed it, with its middle held. A reconstruction may have been missed.", "The remaining notes are on the crystal's structure and ground state.", "The gap in r²SCAN is typically 20 to 30% too narrow, by our tests."], "caution": "Some of these results are doubtful; see the notes after them.", "values": {"surface_energy_J_per_m2": 0.88, "ionisation_energy_eV": 6.44, "electron_affinity_eV": 4.51, "ionisation_energy_hse06_eV": 6.8, "electron_affinity_hse06_eV": 4.34, "gap_at_face_eV": 1.93, "tensile_surface_stress_averaged_over_directions_N_per_m": 0.0, "outer_atoms_move_out_from_slab_middle_A": {"S": -0.53}}, "structure": {"cell": {"a": 12.997, "b": 3.898, "c": 13.133}, "sites": [["Ca", "4c", 0.1298, 0.25, 0.0819], ["Y", "4c", 0.3541, 0.25, 0.2967], ["Y", "4c", 0.3917, 0.25, 0.9168], ["S", "4c", 0.0288, 0.25, 0.8824], ["S", "4c", 0.2442, 0.25, 0.4744], ["S", "4c", 0.2821, 0.25, 0.737], ["S", "4c", 0.4672, 0.25, 0.1173]], "relaxed_in": "r²SCAN", "starting_structure": "a calculated one from the Materials Project", "slab": {"atoms": 56, "thickness_A": 26.0, "surface_cell": {"a": 3.9, "b": 13.13, "gamma": 90.0}}}, "ground_state": {"method": "r²SCAN", "program": "dft", "energy_above_hull_meV_per_atom": 0, "magnetic_order": "none"}, "notes_on_the_results": {"notes": ["Relaxing forms new Ca–S bonds of 2.86 Å in place of severed ones.", "It moves S atoms by up to 1.6 Å, so the values are of a face that has rearranged, and may no longer end as it was cut.", "The cut breaks 7.8 Ca–S (2.88 Å) and 7.8 Y–S (2.78 to 2.81 Å) bonds per nm², for the two new faces together.", "The remaining notes are on the crystal's structure and ground state.", "Learned potentials relaxed some other structures of this formula and put them higher, and DFT didn't calculate them, so one may still be lower."]}, "run_times": {"this_property": ["The learned potential PET-OMat, first guess at the structure, which DFT may not use (28 atoms): 10 s on 4 vCPUs (AMD EPYC).", "The learned potential PET-OMat, screening and relaxations of candidate slabs, 4 runs: from 44 s (at most 128 atoms, 1 face) to 4.9 min (at most 128 atoms, 12 faces) on 16 vCPUs, summing to 10 min.", "r²SCAN relaxation in a fixed cell (28 atoms, 10 k-points, cell with vacuum, 4 steps): 16 s on 16 vCPUs (AMD EPYC).", "r²SCAN single point, 2 runs (28 atoms): 32 s (12 k-points, cell with vacuum) and 39 s (24 k-points) on 4 vCPUs.", "r²SCAN relaxation in a fixed cell, 4 runs (cell with vacuum): from 21 s (56 atoms, 10 k-points, 7 steps) to 2.9 min (56 atoms, 10 k-points, 6 steps) on 16 vCPUs, summing to 4.2 min.", "r²SCAN single point, 4 runs (12 k-points, cell with vacuum): from 15 s (28 atoms) to 34 s (56 atoms) on 16 vCPUs, summing to 93 s.", "r²SCAN single point, 4 runs (28 atoms): from 13 s (4 k-points, cell with vacuum) to 27 s (36 k-points) on 4 vCPUs (AMD EPYC), summing to 80 s.", "r²SCAN single point with band energies, 2 runs (56 atoms, 12 k-points, bands at 21 k-points, cell with vacuum): 42 to 85 s each on 16 vCPUs.", "r²SCAN single point with band energies, 2 runs (28 atoms, bands at 1 k-point): 14 s (12 k-points) and 17 s (24 k-points) on 4 vCPUs (AMD EPYC).", "HSE06 single point (28 atoms, 24 k-points): 29 s on 32 vCPUs (AMD EPYC).", "HSE06 single point, 2 runs (28 atoms, 4 k-points, cell with vacuum): 22 to 43 s each on 16 vCPUs.", "Together these used 5.7 vCPU-hours.", "These runs were for 3 cuts of its faces together."]}}